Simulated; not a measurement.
{"material": "amorphous Hf₀.₉Sc₀.₁O₁.₉₅ on monolayer MoS₂", "family": "amorphous insulators on monolayer channels", "design": {"channel": "MoS2", "host": "Hf", "guest": "Sc", "share": 0.1, "nitrogen": 0}, "what": "one periodic stack of amorphous Hf₀.₉Sc₀.₁O₁.₉₅ and monolayer MoS₂, with two interfaces", "formula": "Hf34Mo12Sc4H8O78S24", "method": "A stack is periodic, with one perfect trigonal prismatic sheet of 12 formula units between the two faces of a film of the insulator. The film was melted and quenched alone by the learned potential PET-MAD, with every mass set to 25 u, and four hydrogens on each face, which extra anions balance (two H₂O in an oxide). Restraints kept it within 21 Å, the anions apart, and each hydrogen on an anion near its face. That potential, with D3's dispersion, laid the sheet on the film and set the stack's height. Then r²SCAN+rVV10 relaxed its atoms for up to about eight steps at Γ, and r²SCAN at one other k-point lined up the sheet and the film's middle by the potentials at their atoms. The insulator's edges are medians over 6 cells of the glass alone, which PET-MAD quenched and r²SCAN relaxed. They are from PBE0 with 1/ε∞ of exact exchange, in one snapshot of PET-MAD's zero-point and 300 K vibrations. The sheet is cut from the 2H crystal, as r²SCAN+rVV10 relaxes that. Its edges are the free sheet's in HSE06, each moved as spin–orbit coupling moves r²SCAN's. The code is our DFT code, but for the crystal, the spin–orbit shifts and the glass's ε∞, which are VASP's.", "check_against_measurements": {"summary": "This method failed its check, against 20 barriers for holes by photoemission on MoS₂ and WS₂ of one or more layers. A change of insulator was 1.31 eV off (root mean square), where 0.5 was allowed and predicting no change gives 1.28. The values were 1.0 eV off, and the worst, one each of TiO₂ and ZnO, 2.5 eV. Three changes of channel on silica were 0.95 eV off, against 0.57. Six conduction edges by internal photoemission were from 0.4 eV too low to 1.4 eV too high. These figures are from before hydrogen was tethered to the anions in the melt. The channel's gap, which the barrier for electrons subtracts, is unchecked, as are the density, the permittivity and the bonds.", "properties": {}}, "caveats": ["The barriers rest on the dipoles of the film's faces, which the potential and the assumed amount of hydrogen set, and the standard errors leave that out. The potential feels no long-range field, and nothing keeps a film unpolarised. So a stack's barriers are for the film's middle, between faces whose own can differ by 2 eV. An insulator that is grown on a sheet may meet it quite differently, and its screening of the sheet's gap isn't included.", "A stack has a gap if r²SCAN gives it over 0.3 eV at its one k-point. The others are averaged in, and the mean is unsound if they are the majority.", "By our own rule, a cell is partly crystallised if its cations' strongest Bragg peak is over half a perfect crystal's. Glassy ones have 0.15 to 0.4 of it, and some lie between.", "The hybrid's gaps of these glasses can miss those of real films by about 2 eV either way. Silica's is 9.9 eV against a measured 8.9 (Afanas'ev and Stesmans, 2000).", "The quick quench leaves defects in some films, such as molecules of water, or silicon with under four anions."], "against_photoemission": "This very pair wasn't compared. In the check's HfO₂ on multilayer MoS₂, the barrier for holes is 0.19 eV above the median of 2 series of measurements (whose values span 0.2 eV). This design may miss by another amount.", "this_stack": {"electron_barrier_ev": 2.359, "hole_barrier_ev": 1.614, "r2scan_gap_at_one_k_point_ev": 2.13}, "mean_of_all_stacks": {"electron_barrier_ev": 2.398, "hole_barrier_ev": 1.575, "percent_with_a_gap": 100.0}, "partly_crystallised": false, "strongest_bragg_peak_of_the_cations": 0.247, "closest_pair_across_without_hydrogen": {"atoms": "S–O", "angstrom": 2.92}, "hydrogens_on_no_anion": 0, "oxygens_with_two_or_more_hydrogens": 1, "quench_ps": 14.4, "structure_from_learned_potential": {"lattice_angstrom": [[11.0, 0.0, 0.0], [-5.5, 9.526, 0.0], [0.0, 0.0, 24.28]], "sites_fractional": [["Mo", 0.1834, 0.6971, 0.0675], ["S", 0.8503, 0.3649, 0.0036], ["S", 0.8519, 0.3664, 0.1316], ["Mo", 0.35, 0.0294, 0.0674], ["S", 0.0172, 0.6971, 0.0031], ["S", 0.0168, 0.6976, 0.1314], ["Mo", 0.1847, 0.1971, 0.0666], ["S", 0.8496, 0.8636, 0.0034], ["S", 0.8507, 0.8633, 0.1314], ["Mo", 0.3497, 0.5308, 0.0672], ["S", 0.0167, 0.1975, 0.0033], ["S", 0.0174, 0.1996, 0.1298], ["Mo", 0.5167, 0.8639, 0.068], ["S", 0.1843, 0.5318, 0.0031], ["S", 0.184, 0.5316, 0.1316], ["Mo", 0.5173, 0.3644, 0.067], ["S", 0.184, 0.0293, 0.003], ["S", 0.1837, 0.0298, 0.1306], ["Mo", 0.6834, 0.697, 0.0675], ["S", 0.3509, 0.3648, 0.0027], ["S", 0.351, 0.3649, 0.1308], ["Mo", 0.8505, 0.03, 0.0677], ["S", 0.5172, 0.6982, 0.0038], ["S", 0.5163, 0.6964, 0.1316], ["Mo", 0.6848, 0.1987, 0.0682], ["S", 0.3504, 0.8635, 0.0038], ["S", 0.3494, 0.8637, 0.1319], ["Mo", 0.8506, 0.5315, 0.0674], ["S", 0.5174, 0.1962, 0.0035], ["S", 0.5164, 0.1977, 0.1314], ["Mo", 0.0169, 0.8631, 0.0671], ["S", 0.6843, 0.532, 0.0032], ["S", 0.6835, 0.5307, 0.1313], ["Mo", 0.018, 0.3667, 0.067], ["S", 0.6855, 0.0327, 0.0051], ["S", 0.6844, 0.0313, 0.1322], ["O", 0.5201, 0.4746, 0.6586], ["O", 0.7405, 0.4197, 0.5724], ["O", 0.572, 0.1542, 0.6173], ["O", 0.5802, 0.9363, 0.4373], ["O", 0.1812, 0.7824, 0.4589], ["Hf", 0.1918, 0.6105, 0.6395], ["Hf", 0.3213, 0.0799, 0.3458], ["Hf", 0.9685, 0.3089, 0.4326], ["O", 0.7392, 0.5226, 0.4139], ["Sc", 0.7034, 0.6321, 0.6891], ["O", 0.9545, 0.1175, 0.4227], ["Hf", 0.8904, 0.4884, 0.7382], ["O", 0.2435, 0.3211, 0.4884], ["O", 0.6416, 0.6378, 0.5246], ["O", 0.0362, 0.6606, 0.6675], ["Hf", 0.7099, 0.1024, 0.7623], ["O", 0.3034, 0.5502, 0.5789], ["O", 0.1673, 0.2667, 0.7281], ["Hf", 0.5845, 0.8107, 0.8476], ["O", 0.2981, 0.6459, 0.3821], ["O", 0.6976, 0.8163, 0.6953], ["O", 0.3234, 0.9374, 0.6065], ["O", 0.0498, 0.9194, 0.494], ["Hf", 0.9062, 0.6161, 0.6022], ["O", 0.7555, 0.7433, 0.8285], ["O", 0.3009, 0.7938, 0.6931], ["O", 0.0535, 0.0156, 0.8068], ["O", 0.2404, 0.102, 0.5551], ["O", 0.3884, 0.7996, 0.5237], ["O", 0.9231, 0.9872, 0.5999], ["O", 0.8823, 0.6449, 0.5149], ["O", 0.5721, 0.2724, 0.4764], ["Hf", 0.0067, 0.2747, 0.6812], ["Hf", 0.8859, 0.9184, 0.7592], ["O", 0.7698, 0.4809, 0.6719], ["O", 0.8878, 0.7409, 0.7336], ["O", 0.8665, 0.3945, 0.4894], ["Hf", 0.5555, 0.2476, 0.8131], ["Hf", 0.2262, 0.317, 0.3112], ["Hf", 0.2266, 0.1312, 0.765], ["O", 0.4468, 0.6587, 0.4657], ["Hf", 0.107, 0.8016, 0.7285], ["O", 0.1353, 0.3623, 0.3782], ["O", 0.9909, 0.5129, 0.3956], ["O", 0.7538, 0.9668, 0.8047], ["O", 0.8212, 0.8688, 0.4593], ["O", 0.3954, 0.0295, 0.5001], ["Sc", 0.1399, 0.5477, 0.328], ["O", 0.5371, 0.2261, 0.367], ["O", 0.7147, 0.451, 0.788], ["O", 0.019, 0.4179, 0.5995], ["O", 0.9644, 0.8128, 0.3707], ["O", 0.5718, 0.3867, 0.879], ["O", 0.5368, 0.608, 0.7511], ["O", 0.8781, 0.0718, 0.7122], ["O", 0.7836, 0.6969, 0.6138], ["O", 0.3957, 0.9657, 0.387], ["Hf", 0.4223, 0.0265, 0.6828], ["Hf", 0.5775, 0.5292, 0.8195], ["O", 0.3318, 0.5758, 0.6844], ["O", 0.2482, 0.1061, 0.4219], ["O", 0.1568, 0.1853, 0.2359], ["O", 0.0801, 0.9839, 0.7035], ["Sc", 0.3698, 0.4262, 0.7121], ["Hf", 0.4964, 0.6929, 0.5459], ["O", 0.1055, 0.6659, 0.5613], ["O", 0.5207, 0.8275, 0.6178], ["Hf", 0.4987, 0.983, 0.5615], ["O", 0.1307, 0.2505, 0.6197], ["Sc", 0.7695, 0.0155, 0.4695], ["Hf", 0.5565, 0.4185, 0.3579], ["Hf", 0.3725, 0.8009, 0.4355], ["O", 0.0411, 0.6479, 0.7803], ["Hf", 0.8942, 0.6178, 0.3497], ["Hf", 0.3646, 0.2197, 0.4908], ["O", 0.4192, 0.3371, 0.7797], ["O", 0.8638, 0.2928, 0.7458], ["O", 0.0704, 0.4733, 0.7002], ["O", 0.2858, 0.9831, 0.7482], ["Hf", 0.1941, 0.8855, 0.5344], ["Hf", 0.745, 0.9618, 0.6342], ["O", 0.699, 0.894, 0.5483], ["O", 0.4013, 0.4754, 0.3506], ["O", 0.5528, 0.9147, 0.9042], ["O", 0.0445, 0.641, 0.2987], ["Hf", 0.3245, 0.483, 0.4265], ["O", 0.8254, 0.1712, 0.6288], ["Hf", 0.482, 0.7622, 0.7117], ["O", 0.1773, 0.4376, 0.2718], ["O", 0.6505, 0.1469, 0.835], ["Hf", 0.8153, 0.2799, 0.561], ["O", 0.1134, 0.0915, 0.3373], ["Hf", 0.0276, 0.5889, 0.478], ["O", 0.356, 0.1783, 0.6664], ["Hf", 0.5753, 0.1248, 0.4288], ["O", 0.3456, 0.1255, 0.8386], ["O", 0.482, 0.3597, 0.5535], ["O", 0.5649, 0.1777, 0.738], ["O", 0.3836, 0.2659, 0.3056], ["O", 0.9481, 0.2248, 0.5158], ["O", 0.6727, 0.1143, 0.5182], ["O", 0.7145, 0.5321, 0.3088], ["Hf", 0.0186, 0.9765, 0.4188], ["Hf", 0.6701, 0.482, 0.4921], ["Hf", 0.854, 0.8227, 0.537], ["O", 0.0431, 0.85, 0.5937], ["O", 0.468, 0.8116, 0.7883], ["O", 0.5904, 0.9825, 0.6978], ["Hf", 0.1463, 0.3623, 0.5488], ["O", 0.7725, 0.1947, 0.4094], ["Hf", 0.5525, 0.3315, 0.6225], ["O", 0.1416, 0.4856, 0.4789], ["O", 0.2374, 0.9503, 0.2839], ["O", 0.4947, 0.6082, 0.8678], ["Hf", 0.1276, 0.0594, 0.6232], ["O", 0.4763, 0.4195, 0.4408], ["H", 0.0648, 0.0297, 0.3069], ["H", 0.1763, 0.8488, 0.2833], ["H", 0.1198, 0.2089, 0.2036], ["H", 0.1963, 0.1281, 0.2241], ["H", 0.3113, 0.031, 0.8515], ["H", 0.5862, 0.0115, 0.8933], ["H", 0.8237, 0.7534, 0.8559], ["H", 0.5023, 0.3549, 0.9078]]}, "structure_after_r2scan": {"lattice_angstrom": [[11.0, 0.0, 0.0], [-5.5, 9.526, 0.0], [0.0, 0.0, 24.28]], "sites_fractional": [["Mo", 0.2444, 0.7535, 0.065], ["S", 0.9106, 0.4205, 0.0002], ["S", 0.9123, 0.4213, 0.1293], ["Mo", 0.4114, 0.0863, 0.0653], ["S", 0.0777, 0.7532, 0.0004], ["S", 0.0774, 0.7536, 0.1292], ["Mo", 0.245, 0.2534, 0.0642], ["S", 0.9103, 0.9191, 0.0001], ["S", 0.9112, 0.9202, 0.1289], ["Mo", 0.4108, 0.5862, 0.0648], ["S", 0.0779, 0.2539, 1.0], ["S", 0.0774, 0.2549, 0.1271], ["Mo", 0.5777, 0.92, 0.065], ["S", 0.2455, 0.5882, 0.0001], ["S", 0.2443, 0.5869, 0.1291], ["Mo", 0.5777, 0.4199, 0.0649], ["S", 0.2452, 0.0862, 0.0002], ["S", 0.2444, 0.0863, 0.1287], ["Mo", 0.7442, 0.7529, 0.0651], ["S", 0.4114, 0.4199, 0.0002], ["S", 0.4106, 0.4194, 0.1292], ["Mo", 0.9106, 0.0862, 0.0642], ["S", 0.5779, 0.753, 0.0011], ["S", 0.5772, 0.7527, 0.1294], ["Mo", 0.7456, 0.2541, 0.0653], ["S", 0.4107, 0.9203, 0.0012], ["S", 0.4111, 0.9196, 0.1297], ["Mo", 0.9109, 0.5868, 0.0648], ["S", 0.5781, 0.2523, 0.0011], ["S", 0.5785, 0.2538, 0.1295], ["Mo", 0.0775, 0.9197, 0.0645], ["S", 0.744, 0.5866, 0.0005], ["S", 0.7442, 0.5864, 0.1293], ["Mo", 0.0782, 0.422, 0.0642], ["S", 0.7442, 0.0874, 0.001], ["S", 0.7452, 0.0867, 0.1293], ["O", 0.5022, 0.4563, 0.6613], ["O", 0.72, 0.4035, 0.5727], ["O", 0.5539, 0.1384, 0.6174], ["O", 0.5607, 0.9192, 0.4382], ["O", 0.1633, 0.7652, 0.4607], ["Hf", 0.1736, 0.5934, 0.6402], ["Hf", 0.3013, 0.0619, 0.3472], ["Hf", 0.9483, 0.2912, 0.433], ["O", 0.7192, 0.5038, 0.4148], ["Sc", 0.6854, 0.6147, 0.6908], ["O", 0.9367, 0.1006, 0.4244], ["Hf", 0.8744, 0.4723, 0.7378], ["O", 0.2226, 0.3026, 0.4896], ["O", 0.6224, 0.6206, 0.5254], ["O", 0.0167, 0.6406, 0.6692], ["Hf", 0.6903, 0.0819, 0.7629], ["O", 0.2821, 0.5318, 0.5794], ["O", 0.1487, 0.2494, 0.7283], ["Hf", 0.5834, 0.8063, 0.8483], ["O", 0.2775, 0.6281, 0.3831], ["O", 0.6816, 0.8002, 0.6973], ["O", 0.3066, 0.9188, 0.6076], ["O", 0.0297, 0.9018, 0.4962], ["Hf", 0.8876, 0.5997, 0.6034], ["O", 0.7395, 0.7279, 0.8272], ["O", 0.2833, 0.777, 0.6945], ["O", 0.0409, 0.9988, 0.8067], ["O", 0.2227, 0.0836, 0.5563], ["O", 0.3712, 0.7828, 0.5251], ["O", 0.9038, 0.9688, 0.5996], ["O", 0.8633, 0.6281, 0.516], ["O", 0.5513, 0.2549, 0.4769], ["Hf", 0.9868, 0.2567, 0.6815], ["Hf", 0.8738, 0.9056, 0.7586], ["O", 0.7521, 0.4642, 0.6719], ["O", 0.8721, 0.7247, 0.7338], ["O", 0.8466, 0.3787, 0.4905], ["Hf", 0.5447, 0.2363, 0.8137], ["Hf", 0.2049, 0.2985, 0.3125], ["Hf", 0.2133, 0.1168, 0.7652], ["O", 0.426, 0.6394, 0.4668], ["Hf", 0.0892, 0.7836, 0.7298], ["O", 0.1144, 0.3448, 0.3786], ["O", 0.9706, 0.4953, 0.3963], ["O", 0.7531, 0.962, 0.8067], ["O", 0.8013, 0.851, 0.4601], ["O", 0.3773, 0.0116, 0.5015], ["Sc", 0.1195, 0.5296, 0.3287], ["O", 0.5167, 0.2078, 0.3675], ["O", 0.6956, 0.4388, 0.7865], ["O", 0.9983, 0.4009, 0.6007], ["O", 0.9488, 0.7932, 0.3735], ["O", 0.5557, 0.376, 0.8793], ["O", 0.5141, 0.5939, 0.7519], ["O", 0.8589, 0.0542, 0.7114], ["O", 0.7642, 0.6803, 0.615], ["O", 0.375, 0.9477, 0.3882], ["Hf", 0.404, 0.0092, 0.6835], ["Hf", 0.5554, 0.5141, 0.8201], ["O", 0.3145, 0.5616, 0.6846], ["O", 0.2292, 0.0866, 0.4237], ["O", 0.128, 0.1605, 0.2381], ["O", 0.0633, 0.9681, 0.7038], ["Sc", 0.349, 0.4119, 0.7131], ["Hf", 0.4762, 0.674, 0.547], ["O", 0.086, 0.6479, 0.5622], ["O", 0.5016, 0.8024, 0.6201], ["Hf", 0.4816, 0.9677, 0.5614], ["O", 0.1099, 0.2317, 0.6197], ["Sc", 0.7504, 0.999, 0.4704], ["Hf", 0.5353, 0.4003, 0.359], ["Hf", 0.3533, 0.7834, 0.4365], ["O", 0.0241, 0.6299, 0.7813], ["Hf", 0.8729, 0.5982, 0.3506], ["Hf", 0.3446, 0.2027, 0.492], ["O", 0.4, 0.3238, 0.7805], ["O", 0.841, 0.2734, 0.7437], ["O", 0.0542, 0.4554, 0.7014], ["O", 0.2676, 0.9652, 0.7488], ["Hf", 0.1755, 0.8677, 0.5359], ["Hf", 0.7263, 0.9437, 0.6348], ["O", 0.6769, 0.877, 0.5488], ["O", 0.3804, 0.457, 0.3517], ["O", 0.5732, 0.9202, 0.9063], ["O", 0.0217, 0.6205, 0.299], ["Hf", 0.3042, 0.4651, 0.4275], ["O", 0.807, 0.152, 0.6278], ["Hf", 0.4662, 0.7483, 0.7118], ["O", 0.1599, 0.4204, 0.2724], ["O", 0.6425, 0.1397, 0.8357], ["Hf", 0.7949, 0.2637, 0.5619], ["O", 0.093, 0.072, 0.3395], ["Hf", 0.008, 0.572, 0.4787], ["O", 0.3369, 0.1595, 0.6677], ["Hf", 0.5554, 0.1078, 0.4295], ["O", 0.3342, 0.1117, 0.8382], ["O", 0.462, 0.3429, 0.5547], ["O", 0.5448, 0.1586, 0.7396], ["O", 0.3624, 0.2474, 0.307], ["O", 0.927, 0.2086, 0.5164], ["O", 0.6536, 0.0997, 0.5181], ["O", 0.6929, 0.5131, 0.3096], ["Hf", 0.999, 0.9579, 0.4208], ["Hf", 0.6509, 0.4646, 0.493], ["Hf", 0.8334, 0.8045, 0.5377], ["O", 0.0256, 0.8317, 0.596], ["O", 0.4767, 0.8244, 0.788], ["O", 0.5754, 0.9688, 0.6957], ["Hf", 0.1248, 0.3448, 0.5494], ["O", 0.7527, 0.1778, 0.4102], ["Hf", 0.5338, 0.3152, 0.6232], ["O", 0.1211, 0.4676, 0.4793], ["O", 0.2192, 0.9354, 0.2837], ["O", 0.4824, 0.6027, 0.868], ["Hf", 0.1077, 0.0412, 0.6237], ["O", 0.456, 0.4018, 0.4421], ["H", 0.042, 0.0092, 0.3096], ["H", 0.157, 0.8344, 0.282], ["H", 0.1089, 0.1987, 0.2051], ["H", 0.1732, 0.1073, 0.2276], ["H", 0.301, 0.0176, 0.8513], ["H", 0.5983, 0.0136, 0.8927], ["H", 0.8117, 0.7337, 0.8516], ["H", 0.4913, 0.3466, 0.9099]]}, "definitions": "The barrier for holes is the channel's valence edge less the insulator's, and that for electrons is the insulator's conduction edge less the channel's. By our own rule, the glass's valence edge passes over one filled level for every 20 anions, which in oxides usually puts it 0.2 to 0.7 eV under the highest, and with nitrogen can put it further. Its conduction edge passes over up to as many empty levels that are spread over fewer than ten atoms.", "run_times": ["r²SCAN and HSE06 on the channel in our DFT code, 2 runs (3 to 12 atoms): 8 to 30 s each on 16 vCPUs (AMD EPYC, Intel Xeon).", "melt, quench and vibrations of the glass with PET-MAD, 6 runs (106 atoms): 2,211 to 2,326 s each on 4 vCPUs (AMD EPYC).", "r²SCAN relaxation of the glass in our DFT code, 6 runs (106 atoms): 157 to 809 s each on 16 vCPUs (AMD EPYC, Intel Xeon).", "levels of the glass in our DFT code, once with HSE06 and twice with dielectric-dependent PBE0, 6 runs (106 atoms): 526 to 819 s each on 16 vCPUs (AMD EPYC, Intel Xeon).", "melt and quench of the film with PET-MAD, 16 runs (124 atoms): 1,875 to 2,293 s each on 4 vCPUs (AMD EPYC).", "relaxation of the sheet on the film with PET-MAD and D3, 16 runs (160 atoms): 448 to 923 s each on 4 vCPUs (AMD EPYC).", "r²SCAN+rVV10 relaxation of the stack in our DFT code, 16 runs (160 atoms): 98 to 421 s each on 16 vCPUs (AMD EPYC, Intel Xeon)."]}